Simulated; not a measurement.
{"formula": "Mg2FeNbO6", "space_group": "R3", "property": "orbital make-up of the electronic states", "method": {"name": "r²SCAN+U (U = 2.5 eV on Fe), with Löwdin's projections of the states", "program": "our DFT code", "known_error": "In our tests on eleven compounds of Cr to Ni, VASP's U, which acts on other orbitals than our DFT code's, gave the d states 1 to 9 points more of the valence edge, in one made the lowest empty state another band's, and moved the d states' centre up by up to 0.4 eV and the anion's p down by up to 0.6 in the five where those were compared, while another choice of orbitals often changes a share by 10 to 60% of itself."}, "notes": ["Our DFT code projects the states on free atoms' orbitals, made orthogonal by Löwdin's method, and our own script averages over energy, so counts and shares are approximate.", "A shell's centre is the mean energy of the middle 80% of its filled states, over all its element's atoms, and its marks are the means around their 10% and 90% points. Its count includes its share of the bonds, so a formally empty shell has one too.", "What a shell has below the lowest energy that is counted, as in the 2s bands of N, O and F, is left out, so its count can be short.", "Energies are from the valence-band top, and states are counted down to −12 eV. A shell may have gaps between its marks, so its centre is a mean and needn't be a level. Weight in a distant band can pull a mark far out, and the centre too.", "The U lowers the filled states of the shell that it acts on and raises the empty ones, so these figures depend on its size.", "The shares of the highest filled and the lowest empty state are means over any states that are degenerate with them. Those within 0.3 eV can differ, since a flatter band nearby can outweigh that state.", "The rest of the states lies in shells that aren't named, such as most elements' outer s, or in no orbital, as between the atoms. Most metals' empty p shells aren't projected on, so their neighbours' counts and shares take in part of that weight.", "The remaining notes are on the crystal's structure and ground state.", "In our tests on oxides, the gap in r²SCAN with a U missed measured ones by 0.5 eV on average, and was about as often too wide as too narrow.", "r²SCAN+U can choose the wrong magnetic order, or give one to a crystal that really has none."], "structure": {"cell": {"a": 5.14, "c": 13.893}, "sites": [["Mg", "3a", 0, 0, 0], ["Mg", "3a", 0, 0, 0.4965], ["Fe", "3a", 0, 0, 0.7126], ["Nb", "3a", 0, 0, 0.2086], ["O", "9b", 0.0366, 0.3481, 0.2705], ["O", "9b", 0.0411, 0.6827, 0.7724]], "relaxed_in": "r²SCAN+U (U = 2.5 eV on Fe)", "starting_structure": "a calculated one from the Alexandria database"}, "values": {"filled_shells": {"Fe 3d": {"electrons_per_atom": 5.6, "centre_eV": -5.47, "lower_mark_eV": -6.5, "upper_mark_eV": -1.6}, "Nb 4d": {"electrons_per_atom": 2.5, "centre_eV": -3.92, "lower_mark_eV": -5.3, "upper_mark_eV": -1.9}, "O 2p": {"electrons_per_atom": 5.2, "centre_eV": -2.41, "lower_mark_eV": -4.7, "upper_mark_eV": -0.7}}, "shares_within_0.3_eV_of_the_valence_band_top_percent": {"O 2p": 83, "Fe 3d": 12, "Nb 4d": 2, "the rest": 3}, "shares_within_0.3_eV_of_the_conduction_band_bottom_percent": {"Fe 3d": 83, "O 2p": 9, "Nb 4d": 7, "the rest": 2}, "shares_of_the_highest_filled_state_percent": {"O 2p": 86, "Fe 3d": 11, "Nb 4d": 1, "the rest": 2}, "shares_of_the_lowest_empty_state_percent": {"Fe 3d": 80, "Nb 4d": 11, "O 2p": 7, "the rest": 2}}, "ground_state": {"method": "r²SCAN+U", "program": "our DFT code", "energy_above_hull_meV_per_atom": 33, "magnetic_order": "antiferromagnetic"}, "run_times": {"this_property": ["Our DFT code, r²SCAN+U single point with density of states (20 atoms, 6×6×6 k-mesh, 13×13×13 k-mesh for the density of states, spin-polarised): 2.1 min on 16 vCPUs (AMD EPYC)."]}}